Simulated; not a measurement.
{"formula": "V6NiAu", "space_group": "Pm-3", "property": "Bader charges", "method": {"name": "r²SCAN, with Bader's analysis of the density", "program": "our DFT code", "known_error": "In our tests on over 100 crystals, our DFT code's and VASP's mean charges of an element differed by 0.01 e in the median, and by about 0.3 e at most, in perchlorates, where our DFT code's match a calculation with all the electrons."}, "notes": ["A Bader charge is not an oxidation state: in a salt it's usually smaller, and in an alloy it also counts how the atoms share the space.", "Our own script averages the atoms' charges, and gives any maximum of the density on a bond between two like atoms of a non-metal or metalloid to those atoms.", "Electrons between the atoms, as in an electride, count as an atom's unless the density has a maximum there.", "The values leave out spin–orbit coupling.", "The remaining notes are on the crystal's structure and ground state.", "r²SCAN can give a metal moments that are too large, or that the real one lacks, and can choose the wrong order."], "structure": {"cell": {"a": 4.769}, "sites": [["V", "6f", 0.242, 0, 0.5], ["Ni", "1a", 0, 0, 0], ["Au", "1b", 0.5, 0.5, 0.5]], "relaxed_in": "r²SCAN", "starting_structure": "a calculated one from the Open Quantum Materials Database"}, "values": {"mean_charges_e": {"V": 0.59, "Ni": -1.43, "Au": -2.09}, "mean_basin_volumes_Å3": {"V": 11.7, "Ni": 16.6, "Au": 22.0}}, "ground_state": {"method": "r²SCAN", "program": "our DFT code", "energy_above_hull_meV_per_atom": 32, "magnetic_order": "antiferromagnetic"}, "run_times": {"this_property": ["Our DFT code, r²SCAN single point with Bader charges (8 atoms, 864 k-points, spin-polarised): 76 s on 16 vCPUs (AMD EPYC)."]}}